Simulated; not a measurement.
{"formula": "BiS2", "space_group": "P2_1", "property": "band gap under pressure", "method": {"name": "r²SCAN+rVV10, from cells of slightly less and more volume with the shape and atoms relaxed, at 0 K", "program": "dft", "known_error": "In our tests of r²SCAN on nine mostly stiff crystals without moments, the gap's dE/d ln V was on average 1.0 eV from the measured one and its dE/dP 7 meV per GPa, though a soft crystal's error per GPa can be many times that."}, "notes": ["Its molecules, chains or layers are only weakly bound to one another, so the modulus, and any slope per GPa, is rough.", "The slopes leave out spin–orbit coupling, which can change them.", "The remaining notes are on the crystal's structure and ground state.", "Without spin–orbit coupling, the gap in r²SCAN+rVV10 of a compound of Pb, Bi or Po can be far wider than the real one, as it is in PbTe and Bi₂Te₃.", "With spin–orbit coupling a gap in r²SCAN+rVV10 is usually too narrow, so it needn't be nearer the real one than the gap without."], "caution": "Some of these results are doubtful; see the notes after them.", "structure": {"cell": {"a": 4.028, "b": 10.156, "c": 7.313, "beta": 106.03}, "sites": [["Bi", "2a", 0.0583, 0, 0.1192], ["Bi", "2a", 0.2796, 0.7647, 0.5584], ["S", "2a", 0.0838, 0.2538, 0.1693], ["S", "2a", 0.2958, 0.509, 0.591], ["S", "2a", 0.37, 0.2277, 0.7403], ["S", "2a", 0.4186, 0.0368, 0.8396]], "relaxed_in": "r²SCAN+rVV10", "starting_structure": "a guess, made by putting other elements into another crystal's structure, and relaxing or resizing it with learned potentials"}, "values": {"gap_slope_with_pressure_meV_per_GPa": -21.8, "gap_slope_with_log_volume_eV": 0.84, "least_direct_gap_slope_with_log_volume_eV": 0.96, "hydrostatic_bulk_modulus_GPa": 38.6}, "measured": ["Measured on BiS2 (monoclinic high-pressure phase, C2/m): bulk modulus 35.5 GPa (powder XRD in diamond anvil cell)."], "ground_state": {"method": "r²SCAN+rVV10", "program": "dft", "energy_above_hull_meV_per_atom": 22, "band_gap_eV": 1.15, "band_gap_with_spin_orbit_eV": 0.67, "magnetic_order": "none"}, "notes_on_the_results": {"notes": ["With 2% less and more volume (steps of 0.02 in ln V), and the shape and atoms relaxed, the pressure changes by +0.83 and −0.71 GPa, which is a bulk modulus of 38.6 GPa. Each 1% of volume changes a by 0.28%, b by 0.45% and c by 0.27%, and the angles too.", "The r²SCAN+rVV10 gap changes by −14 meV when squeezed and by +20 meV when stretched, so dE/d ln V is 0.84 eV and dE/dP is −21.8 meV per GPa.", "The least direct gap changes by −16 meV when squeezed and by +22 meV when stretched, so its dE/d ln V is 0.96 eV and its dE/dP is −24.8 meV per GPa.", "A slope of under 1 eV in the volume is within the method's error, so even its sign is unsure.", "The remaining notes are on the crystal's structure and ground state.", "The crystal's structure is within 0.1 Å of space group Cmc2_1.", "Another structure of this formula, one from the Materials Project in space group C2/m, lies 11 meV per atom below the crystal."]}, "run_times": {"this_property": ["r²SCAN+rVV10 relaxation in a fixed cell, 7 runs (12 atoms, 150 k-points): from 27 s (4 steps) to 51 s (7 steps) on 16 vCPUs (AMD EPYC), summing to 4.2 min.", "r²SCAN+rVV10 single point with band energies, 3 runs (12 atoms, bands at 75 k-points): from 13 s to 15 s (both of those: 40 k-points) on 16 vCPUs (AMD EPYC), summing to 42 s.", "Together these used 79 vCPU-minutes."]}}